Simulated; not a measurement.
{"material": "amorphous Al₄₆Zr₃₀Si₁₅Hf₉ oxide", "nominal_atomic_percent": {"Al": 16.61, "Hf": 3.25, "O": 63.9, "Si": 5.42, "Zr": 10.83}, "how_its_cells_were_made": "The learned potential PET-MAD-S 1.6 cooled 6 melts of about 97 atoms (starting temperature 3100 to 4400 K) at 69 to 97 K/ps, with its pressure corrected to DFT's, to 45% of their starting temperature, and then to 300 K in a few ps. VASP, in r²SCAN+rVV10 without spin, then relaxed each glass's atoms and volume at 0 K. Springs kept the hot anions from pairing. So fast a quench leaves more disorder than a real glass has, and the composition may really crystallise or unmix.", "cell": "Number 5 of 6. One cell's values scatter about the glass's.", "atoms_in_the_cell": {"Al": 16, "Hf": 3, "O": 62, "Si": 5, "Zr": 11}, "structure": {"method": "A learned potential's quench, last relaxed in r²SCAN+rVV10 by our DFT code.", "cubic_cell_side_angstrom": 10.337, "positions_angstrom": {"Al": [[2.54, 7.12, 8.52], [2.41, 0.76, 3.49], [3.7, 3.82, 4.22], [2.17, 0.38, 0.54], [4.25, 6.77, 5.92], [9.14, 5.56, 4.18], [1.13, 4.19, 6.22], [2.78, 8.08, 3.9], [0.43, 7.38, 6.29], [5.33, 1.12, 10.1], [6.38, 6.58, 8.16], [4.76, 8.88, 10.06], [7.07, 10.09, 2.07], [8.81, 3.09, 6.51], [1.13, 4.44, 3.11], [1.51, 1.93, 8.23]], "Hf": [[5.46, 4.16, 0.11], [8.58, 2.72, 9.87], [5.96, 6.94, 2.39]], "O": [[4.46, 7.33, 4.06], [3.16, 1.78, 7.47], [9.14, 2.09, 1.33], [6.28, 9.88, 0.49], [0.91, 5.02, 1.45], [1.58, 0.65, 5.01], [3.51, 9.71, 3.78], [5.8, 3.31, 6.58], [3.89, 0.1, 0.36], [1.94, 7.62, 2.42], [7.34, 6.93, 0.97], [3.38, 4.21, 0.29], [1.46, 0.1, 2.16], [5.4, 5.25, 8.78], [0.17, 2.65, 6.37], [9.89, 4.95, 9.68], [7.53, 4.27, 0.39], [9.86, 9.09, 6.24], [9.18, 6.98, 5.34], [10.28, 2.4, 9.0], [0.98, 7.9, 7.99], [9.73, 7.51, 0.37], [2.83, 4.84, 3.1], [3.64, 2.06, 3.28], [8.62, 9.62, 1.38], [7.29, 9.02, 5.49], [7.22, 5.91, 3.66], [4.45, 7.66, 1.03], [8.37, 3.99, 7.96], [5.48, 2.29, 1.23], [7.15, 1.52, 9.36], [1.87, 7.57, 5.31], [0.93, 2.68, 2.93], [4.31, 8.55, 6.22], [3.44, 8.59, 8.8], [9.22, 9.46, 8.79], [5.52, 3.44, 3.75], [0.52, 4.97, 4.68], [2.67, 3.53, 5.64], [1.26, 0.15, 7.83], [1.09, 9.45, 10.23], [9.63, 6.76, 2.81], [4.98, 2.69, 9.02], [5.03, 5.29, 1.74], [6.13, 8.03, 9.1], [1.88, 3.85, 8.03], [0.09, 5.6, 7.13], [8.13, 1.49, 6.6], [8.18, 6.57, 8.43], [8.36, 4.31, 5.37], [3.27, 6.08, 7.3], [2.15, 6.21, 9.91], [9.09, 1.7, 4.0], [9.49, 9.3, 3.86], [9.21, 4.21, 2.83], [5.16, 0.14, 8.51], [2.04, 1.93, 10.05], [6.52, 8.75, 3.02], [5.11, 0.62, 5.97], [4.4, 5.07, 5.32], [6.06, 6.45, 6.43], [6.16, 0.83, 3.21]], "Si": [[8.76, 8.55, 5.11], [9.64, 2.59, 2.78], [0.48, 9.32, 8.72], [5.24, 2.12, 2.84], [9.23, 5.36, 8.24]], "Zr": [[7.96, 8.54, 10.02], [5.42, 9.41, 4.68], [3.04, 6.11, 1.37], [10.08, 0.69, 5.45], [3.94, 3.91, 7.42], [0.06, 8.61, 1.98], [3.57, 10.13, 7.32], [1.49, 3.95, 10.09], [9.04, 5.73, 1.16], [6.41, 4.82, 5.17], [6.27, 1.53, 7.39]]}}, "density": {"method": "The volume that VASP's r²SCAN+rVV10 gave after the learned potential's quench.", "known_error": "It was 4% from the measured density (root mean square) in 45 oxide glasses and dense films.", "g_per_cm3": 4.66}, "thermal_conductivity": {"method": "Calculated by the harmonic theory of Allen and Feldman, in r²SCAN+rVV10 without spin, by our plane-wave PAW DFT code. That relaxed the cell's atoms again at its volume, to 0.003 eV/Å, and found its force constants by perturbation theory, at 500 eV and Γ. They were interpolated to 4×4×4 wavevectors, with the long-ranged forces of the Born charges. A mode's diffusivity sums its couplings to the others by the heat flux, and we gave that sum's delta function a Gaussian's standard deviation of 1.4 meV, which is four spacings of the lower half of the modes. The modes have Bose–Einstein statistics, and the structure is frozen at every temperature. Anharmonicity, the long free paths of sound waves, any electrons' heat and a film's interfaces are left out.", "known_error": "It usually reads low, and it failed its check on films. For about 55 bulk oxide glasses at room temperature, it gave a median 0.8 of the measured value, and 0.65 to 1.1 for eight in ten. About a quarter of those were measured as diffusivities, which we multiplied by our own heat capacities. For 19 oxide and nitride films the median was 0.8 too, but that range was 0.5 to 1.6, and it predicted the changes between one laboratory's films no better than assuming none. In–Zn and In–Ga–Zn oxides read 0.45 to 0.75, and no oxide of Hf or Zr could be checked. Other temperatures are nearly unchecked, and the cold values can be much lower still, as Si₃N₄'s was at 100 K.", "at_300_k_w_per_m_k": 1.03, "along_x_y_and_z_at_300_k_w_per_m_k": [1.01, 1.04, 1.05], "by_temperature_w_per_m_k": {"100 K": 0.445, "150 K": 0.663, "200 K": 0.827, "250 K": 0.947, "300 K": 1.03, "400 K": 1.15, "500 K": 1.21, "600 K": 1.25}}, "dielectric_response": {"method": "Perturbation theory in r²SCAN+rVV10 by our DFT code, on a shifted 2×2×2 mesh, with the ions' part from the harmonic modes at Γ. One soft mode can dominate that part in a cell.", "known_error": "These weren't themselves checked against measurements. In 356 oxide cells both constants were a median 2% above those of a method in VASP, whose static constant erred by about 25% against measured oxides. That one was 1.6 to 1.8 times too high for five of nine films with much La or Zr, and only 0.4 to 0.6 of the four highest measured constants, those of Nb₂O₅, SrTa₂O₆, LaLuO₃ and a bismuth borate.", "electronic_dielectric_constant": 3.6, "static_dielectric_constant": 13.9, "mean_born_charges_e": {"Al": 2.99, "Hf": 4.81, "O": -2.14, "Si": 3.41, "Zr": 4.84}}, "run_times": ["r²SCAN+rVV10 relaxation, perturbation theory with a field and Allen–Feldman sums in our DFT code (97 atoms): 549 s on 16 vCPUs (AMD EPYC)."]}